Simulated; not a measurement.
{"formula": "Fe2IrPt9", "space_group": "P4/mmm", "property": "magnetic moments under pressure", "method": {"name": "r²SCAN, from cells of slightly less and more volume with the shape and atoms relaxed, at 0 K", "program": "dft", "known_error": "In our tests of r²SCAN on three strongly magnetic metals, the net moment's fall with pressure was within 12% of the measured one in two of them, but three times too small in YFe₂, and in 29 crystals whose d ln m/d ln V was 1 or more, another meta-GGA found no magnetic order in half, and typically differed by a factor of two in the rest."}, "notes": ["The values leave out spin–orbit coupling.", "The remaining notes are on the crystal's structure and ground state.", "r²SCAN puts the magnetic metals Cr, Fe and Co too low in energy beside many of their compounds, so one that has been made can seem unstable, most of all where that element is among its competing phases.", "r²SCAN can give a metal moments that are too large, or that the real one lacks, and can choose the wrong order."], "values": {"log_moment_slope_with_log_volume": 0.44, "hydrostatic_bulk_modulus_GPa": 262}, "structure": {"cell": {"a": 3.897, "c": 11.673}, "sites": [["Fe", "2g", 0, 0, 0.3326], ["Ir", "1a", 0, 0, 0], ["Pt", "1c", 0.5, 0.5, 0], ["Pt", "2e", 0, 0.5, 0.5], ["Pt", "2h", 0.5, 0.5, 0.3357], ["Pt", "4i", 0, 0.5, 0.1702]], "relaxed_in": "r²SCAN", "starting_structure": "a calculated one from the Alexandria database"}, "ground_state": {"method": "r²SCAN", "program": "dft", "energy_above_hull_meV_per_atom": 56, "magnetic_order": "antiferromagnetic"}, "notes_on_the_results": {"notes": ["With 2% less and more volume (steps of 0.02 in ln V), and the shape and atoms relaxed, in the same magnetic order, the pressure changes by +5.50 and −4.96 GPa, which is a bulk modulus of 262 GPa. Each 1% of volume changes a by 0.33% and c by 0.35%.", "The integral of the spin density's size, which is 0.70 μB per atom, changes by −0.89% when squeezed and by +0.85% when stretched, so d ln m/d ln V is 0.44."]}, "run_times": {"this_property": ["r²SCAN relaxation in a fixed cell, 6 runs (24 atoms, 320 k-points, spin-polarised): from 66 s to 3.2 min (both of those: 3 steps) on 16 vCPUs, summing to 13 min."]}}